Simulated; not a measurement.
{"formula": "KAlSiO4", "space_group": "P6_3", "property": "refractive index and optical absorption", "method": {"name": "r²SCAN by independent particles, moved to HSE06's gap, without excitons, local fields, phonons or spin–orbit coupling", "program": "dft", "known_error": "In our tests on 54 crystals with direct gaps over 1.2 eV, it missed the refractive index measured below the gap by 3% on average, while Abbe numbers were about a quarter too high, and absorption near the edge was often only half the measured."}, "notes": ["The onsets share the error of HSE06's gap. In our tests on 19 crystals other than halides to which it gave over 6 eV, HSE06 missed the measured gap, mostly an edge of absorption, by 0.65 eV on average, and was usually too narrow.", "Coordinates of k are in the reciprocal axes of the conventional cell.", "The remaining notes are on the crystal's structure and ground state.", "The gap in r²SCAN is typically 20 to 30% too narrow, by our tests."], "values": {"refractive_index_at_long_wavelengths": 1.52, "electronic_permittivity": 2.31, "refractive_index_at_589_nm": 1.53, "birefringence_at_long_wavelengths": 0.004, "birefringence_at_589_nm": 0.004, "abbe_number": 79, "onset_of_direct_absorption_at_1_per_μm_eV": 7.83, "onset_above_band_gap_eV": 1.48, "onset_of_direct_absorption_at_10_per_μm_eV": 8.26, "direct_absorption_at_589_nm_per_μm": 0, "efficiency_of_an_ideal_solar_cell_0.5_μm_thick_by_direct_absorption_percent": 0.0}, "measured": ["The measured refractive index is 1.542, for light polarised in the basal plane, on hydrothermally grown crystals (Kopp et al., American Mineralogist, 1961).", "An index that is measured with visible or near-infrared light lies above its long-wavelength limit, and the more so the nearer the light is to the gap.", "Measured: refractive index 1.54 (kalsilite, at 589 nm, single listed value).", "Measured: refractive index 1.54 (kalsilite, at 589 nm, anisotropic crystal).", "Measured: size of the birefringence 0.005 (kalsilite, at 589 nm)."], "structure": {"cell": {"a": 5.147, "c": 8.777}, "sites": [["K", "2a", 0, 0, 0], ["Al", "2b", "1/3", "2/3", 0.1929], ["Si", "2b", "1/3", "2/3", 0.8108], ["O", "2b", "1/3", "2/3", 0.9951], ["O", "6c", 0.0149, 0.6239, 0.7527]], "relaxed_in": "r²SCAN", "starting_structure": "a calculated one from the Materials Project"}, "ground_state": {"method": "r²SCAN", "program": "dft", "energy_above_hull_meV_per_atom": 0, "magnetic_order": "none"}, "notes_on_the_results": {"notes": ["Every transition is moved up by 1.13 eV, which makes the least direct gap 6.43 eV, as in HSE06. The band gap in HSE06 is 6.35 eV, and without phonons nothing is absorbed between the two.", "The transition across r²SCAN's least direct gap, at a point near k = (0, 0, 0.07), is forbidden or nearly so: its Kane energy 2|p|²/m is under 0.01 eV. The first transition at that point whose mean Kane energy is 1 eV or more lies 1.42 eV higher.", "Direct absorption that is under 1 per μm, but can still matter in a thick piece, begins at the least direct gap of 6.43 eV.", "The polarisations' onsets lie close together: their spread, from where one reaches 1 per μm to where all do, is 0.05 eV.", "Up to 13 eV, the mean ε₂, smoothed, has peaks of 2.3 at 10.5 eV, 2.5 at 11.6 eV and 2.4 at 12.2 eV."]}, "run_times": {"this_property": ["HSE06 single point with band energies (14 atoms, 48 k-points, bands at 6 k-points): 21 s on 16 vCPUs (AMD EPYC).", "r²SCAN single point with independent-particle optics, 2 runs (14 atoms, 144 k-points): 14 s (1 k-point for the optics, 28 empty bands) and 5.1 min (44 empty bands) on 4 vCPUs (AMD EPYC).", "Together these used 27 vCPU-minutes."]}}